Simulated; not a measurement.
{"formula": "Ba6PTe2Br3", "space_group": "C2/m", "property": "plasma frequency and Fermi velocity", "method": {"name": "r²SCAN+rVV10", "program": "The DFT code and BoltzTraP2 26.3.1", "known_error": "In our tests on 28 metals, its plasma frequencies missed the measured ones by 13% in the median and were mostly too high, most of all in the magnets Fe and FeSn, at 1.7 and 2.6 times the measured."}, "notes": ["BoltzTraP2 interpolated the bands from 402 irreducible k-points. The sums over the Fermi surface are at 300 K, without spin–orbit coupling. The plasma frequency is Drude's, unscreened. All electrons are taken to have one mean free path λ, which isn't calculated. Correlations that make electrons heavier are left out."], "structure": {"cell": {"a": 8.362, "b": 14.446, "c": 8.076, "beta": 110.15}, "sites": [["Ba", "4i", 0.2311, 0, 0.7603], ["Ba", "8j", 0.2351, 0.1561, 0.2381], ["P", "2a", 0, 0, 0], ["Te", "4g", 0, 0.3339, 0], ["Br", "2d", 0, 0.5, 0.5], ["Br", "4h", 0, 0.1727, 0.5]], "relaxed_in": "r²SCAN+rVV10", "starting_structure": "a calculated one from the Alexandria database"}, "values": {"plasma_frequency_eV": 2.92, "rms_fermi_velocity_1e5_m_per_s": 5.9, "resistivity_times_mean_free_path_1e-16_ohm_m2": 35.0, "lowest_plasma_frequency_eV": 2.73, "highest_plasma_frequency_eV": 3.04, "resistivity_times_mean_free_path_along_best_axis_1e-16_ohm_m2": 32.9, "resistivity_times_mean_free_path_along_worst_axis_1e-16_ohm_m2": 38.7}, "ground_state": {"method": "r²SCAN+rVV10", "program": "dft", "energy_above_hull_meV_per_atom": 10, "magnetic_order": "none"}, "notes_on_the_results": {"notes": ["The plasma frequency is 3.04 eV along b, 2.98 at 13° from [10−1] and 2.73 at 15° from [101], with a root mean square of 2.92. On their own k-mesh, these sums have 0.36 states per eV and atom at the Fermi level.", "The resistivity times λ is 32.9 × 10⁻¹⁶ Ω m² along b, 33.9 at 13° from a and 38.7 at 13° from the normal to the ab plane, with a harmonic mean of 35.0."]}, "run_times": {"this_property": ["r²SCAN+rVV10 single point with band energies, 5 runs (12 atoms, 5×5×5 k-mesh): from 19 s (bands at 55 k-points) to 48 s (bands at 320 k-points) on 16 vCPUs (Intel Xeon), summing to 2.2 min.", "BoltzTraP2, band interpolation and Boltzmann transport, 3 runs (12 atoms): from 3 s (4 bands, 55 irreducible k-points) to 5 s (5 bands, 402 irreducible k-points) on 4 vCPUs (AMD EPYC), summing to 11 s.", "Together these used 36 vCPU-minutes."]}}